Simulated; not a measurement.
{"title": "A matched pair for the selective deposition of Ru: Ru(C₆H₆)(chd), with no inhibitor, on oxidised W and on SiO₂", "precursor": "Ru(C₆H₆)(chd) [(benzene)(1,3-cyclohexadiene)ruthenium]", "co-reactant": "H₂ [hydrogen]", "series": ["Selective deposition: Ru(C₆H₆)(chd) [(benzene)(1,3-cyclohexadiene)ruthenium], with no inhibitor, on two surfaces. The first is each member in turn, and the second is amorphous SiO₂ with 4.1 OH per nm²", "Selective deposition: each precursor, with no inhibitor, on two surfaces. The first is amorphous WO₃ with 4.1 OH per nm² (a model of tungsten's native oxide), and the second is amorphous SiO₂ with 4.1 OH per nm²"], "method": "Plane-wave PAW DFT, on periodic slabs. Learned potentials quenched any glass and proposed the poses and paths, and r²SCAN+rVV10 refined the lowest, so it gives the structures, bond lengths and charges. The other functionals' energies are single points on those structures, with hybrids only where the slab has a gap. A lower pose or path may exist, and only a few sorts of first reaction were searched.", "known_errors": "Such calculations failed our test of whether they predict a measured selectivity. A kinetic rule, which we fixed beforehand, turned their energies into a call of growth on one surface, on the other, or with no selectivity. It was right for 22 of 50 published cases (44%), where always saying “no selectivity” is right for 25. Of the 25 selective cases it got 6 and had 3 backwards, and it called 9 of the other 25 selective. Where all the functionals agreed it was right for 19 of 38. On 24 further cases it got 11, as does that same guess. This tests the slabs, the energies and that rule together, and says nothing of any one energy's accuracy. The simpler comparisons of rates that are given here weren't tested themselves, and neither they nor the methods' agreement should be read as a forecast of whether or where a film grows. Each surface is one small, ideal patch, which is taken to stay as it is. A rate is that of the most reactive site that was found, however scarce, so a face with few such sites can seem as reactive as one with many. Steps, grain boundaries, dirt, later reactions, the precursor's decomposition in the gas and the growth of nuclei are left out, so a ratio of first steps' rates isn't a film's selectivity. This method's transition states missed our check against measurements: r²SCAN+rVV10 put 18 of 19, mostly of small molecules on silicon and metals, lower against the gas than experiments do, and was off by 0.38 eV on average (76% of their mean size, or 3.7 decades in a rate at 250 °C), and rev-vdW-DF2 by 0.30 eV (59%). A second check judged r²SCAN+rVV10's mean errors by pass marks that we fixed beforehand. Its measurements are mostly of small molecules, and its desorptions mostly of weakly bound ones, near 200 K. The 55 free-energy barriers to desorption from metals were 22% off, mostly too high, which passes, but is no better than guessing one value for all (rev-vdW-DF2 was 30% off, mostly too low, and misses). Without Au and Ag r²SCAN+rVV10's error is 32%, which would miss. The 31 on bare oxides and graphite were 18% off, which passes (rev-vdW-DF2 was 29% off, and misses). The 20 prefactors of desorption were 1.5 decades off, mostly too high, which only just passes, but is no better than guessing one value for all. The 16 free-energy barriers to a first reaction on metals were 26% off, mostly too low, which misses (rev-vdW-DF2 was 26% off, mostly too low, and misses). The 14 free-energy barriers to a layer's decomposition on metals were 51% off, mostly too high, which misses, and is no better than guessing one value for all (rev-vdW-DF2 was 50% off, and misses). The worst was four times too high, in a perfect layer that left its fragments no free site, and 3 more layers gave no value. The 10 chances that a precursor reacts at a collision were 4.2 decades off, too high in 8, which misses, and is no better than guessing one value for all (rev-vdW-DF2 was 4.0 decades off, too high in 8, and misses). About half of those references are our estimates from the dose that saturates a face, whereas the calculation is for its best site. The 12 chances that H₂ or CH₄ reacts at a collision with a metal were 1.6 decades off, too high in 12, which passes (rev-vdW-DF2 was 1.0 decades off, too high in 10, and passes). The 43 full layers' densities were 27% off, which misses. On metals the outcome was right for 42 of 43 molecules that react on heating, and 18 of 27 that leave whole, which misses. Another 5 of its slowest cases hadn't ended. No rate was checked for a precursor of Mo, Ru or Hf, on a native oxide, or for any precursor on a layer. The SiO₂ slab isn't in its lowest form. The values here count from the slab as it was prepared, unless they say otherwise.", "definitions": "Energies are electronic ones, in eV, with no zero-point term. A binding energy, a top and a reaction energy count from the surface and the molecule apart, and are negative where they lie lower. A reaction's top is its highest saddle, or what stands in for one, and its products may lie higher still. Its barrier is that top above the whole molecule's bound state, as it's given. No barrier was searched between that state and the gas or a path's start, so the desorption barrier is taken as the binding's size. A reaction's values are those of the site where its path was followed, and its product may lie lower at another. A table of the fastest reaction's rates takes each method's own fastest at each temperature. A star marks what is bound to the surface, and ·H a molecule or ligand that has taken up a hydrogen.", "rates": {"about": "Rates are by transition-state theory, from each named method's energies on r²SCAN+rVV10's structures, with a value for each temperature. The spread is the range of the methods' logarithms. rev-vdW-DF2 and optB88-vdW are close kin, so their agreement shows little. Gases are ideal, with their translation, rigid rotation, symmetry number and spin. Calculated vibrations are r²SCAN+rVV10's harmonic ones, of the whole molecule and of the surface's light atoms that it engages. A small imaginary one counts as real, and any under 50 cm⁻¹ is raised to that. Estimated vibrations come from a rule of ours, which turns a gas's rigid motions into soft vibrations and is fitted to calculated ones, so their prefactors are only typical ones. On 919 calculated states, most of them outside that fit, it misses the free energy's thermal part by 12% on average (about 13-fold in a rate at 280 °C), and by far more with bulky ligands, so it's shifted to match a like calculated state where there is one. Where H₂ meets a precursor's fragment, the estimate for a top or an added product is instead the median of the like calculated ones, which misses those by 7% on average. Every site is taken to cover 0.2 nm², to match the calculated one, to ignore its neighbours and to trap each molecule that strikes it while it's empty. Desorption follows from that by detailed balance. “At once” marks a constant over kT/h, about 10¹³ s⁻¹, where this theory fails and no spread is given. A reaction's rate is how fast an unreacted site is converted for good, if that were its only reaction. A product can fall back until its by-product leaves, or until a further step uses it up, which is assumed to take a second. Only the time that a site spends unreacted is counted, so a rate can exceed that step's. The rate includes the wait for a molecule, so it can't exceed the collisions, and methods that all reach that limit may still differ on the barrier. Tunnelling, other conformers and a weakly bound molecule's free gliding are left out, so the spread isn't the whole error. These are single steps on an ideal face, and not rates of growth.", "celsius": [150, 250, 350], "pressures_Pa": {"precursor": 10, "co-reactant": 100}}, "surfaces": {"oxidised W": {"is": "amorphous WO₃ with 4.1 OH per nm² (a model of tungsten's native oxide)", "note": "This is one patch of 1.5 nm² of one glass, whose sites differ from each other and from other patches'. All of its W is W(VI), where a real native oxide has lower oxides and the metal beneath it, which can take or give electrons.", "slab's_band_edges_from_the_vacuum_eV": {"r²SCAN+rVV10": {"highest_filled": -8.19, "lowest_empty": -5.36}, "HSE06-D3(BJ)": {"highest_filled": -8.97, "lowest_empty": -5.14}}}, "SiO₂": {"is": "amorphous SiO₂ with 4.1 OH per nm²", "note": "This is one patch of 1.5 nm² of one glass, whose sites differ from each other and from other patches'. It has strained small rings, and hollows about 5 Å deep.", "slab's_band_edges_from_the_vacuum_eV": {"r²SCAN+rVV10": {"highest_filled": -8.15, "lowest_empty": -1.93}, "HSE06-D3(BJ)": {"highest_filled": -9.09, "lowest_empty": -1.75}}}}, "precursor_on_the_clean_surfaces": {"SiO₂": {"cell": "1.45 nm², 101 atoms before the gas, 1×1 k-points and 540 eV", "whole_molecule": {"shortest_distances_Å": {"its C to the face's H": 2.11}, "bader_charge_of_the_bound_molecule_e": 0.08, "binding_energy_eV": {"r²SCAN+rVV10": -1.08, "rev-vdW-DF2": -0.96, "optB88-vdW": -1.28, "HSE06-D3(BJ)": -1.19, "ωB97M-V": -1.16, "spread": "0.32 eV (30%)"}, "vibrations": "calculated", "desorption": {"log10_prefactor_per_second_at_250_C": 17.9, "log10_rate_constant_per_second": {"r²SCAN+rVV10": [6.6, 8.8, 10.2], "rev-vdW-DF2": [8.0, 9.9, 11.2], "optB88-vdW": [4.2, 6.8, 8.6], "HSE06-D3(BJ)": [5.3, 7.7, 9.3], "ωB97M-V": [5.6, 8.0, 9.6], "spread": [3.8, 3.1, 2.6]}}}, "fastest_reaction_by_r²SCAN+rVV10_at_250_C": {"equation": "O–H* + Ru(C₆H₆)(chd) → O–Ru(C₆H₆)(chd·H)*", "doubts": ["Its top is the highest structure on the lowest way through all that DFT's search calculated, and may be no true saddle.", "Some of these results are doubtful; see the notes after them."], "sort": "addition of the face's O–H to its chd ligand and its Ru", "lengths_at_its_top_Å": {"O–H, parting": 1.34, "H–C, forming": 1.45, "Ru–O, forming": 3.23}, "bader_charge_of_the_gas's_atoms_at_its_end_e": 0.79, "barrier_eV": {"r²SCAN+rVV10": 0.31, "rev-vdW-DF2": 0.26, "optB88-vdW": 0.26, "HSE06-D3(BJ)": 0.36, "ωB97M-V": 0.37, "spread": "0.11 eV (35%)"}, "reaction_energy_eV": {"r²SCAN+rVV10": -1.37, "rev-vdW-DF2": -1.22, "optB88-vdW": -1.64, "HSE06-D3(BJ)": -1.33, "ωB97M-V": -1.46, "spread": "0.42 eV (31%)"}, "vibrations": "calculated", "log10_prefactor_per_second_at_250_C": 12.4, "notes_on_the_results": {"doubts": ["An approximate top stands in for its transition state, so its rate is rough. By r²SCAN+rVV10 at 250 °C its product mostly falls back, so its rate rests on the assumed further step, and would be higher if that is quicker."]}}, "log10_rate_of_the_fastest_reaction_per_site_per_second": {"r²SCAN+rVV10": [0.0, -3.0, -4.9], "rev-vdW-DF2": [-1.8, -4.4, -6.1], "optB88-vdW": [2.8, -0.4, -2.7], "HSE06-D3(BJ)": [-0.6, -3.3, -5.2], "ωB97M-V": [1.1, -2.0, -4.2], "spread": [4.6, 4.0, 3.4]}, "other_reactions": [{"equation": "O–H* + Ru(C₆H₆)(chd) → O–Ru(chd)(C₆H₆·H)*", "doubts": ["Some of these results are doubtful; see the notes after them."], "r²SCAN+rVV10": {"reaction_energy_eV": -0.51}, "notes_on_the_results": {"doubts": ["At 250 °C its product mostly falls back.", "Another proposed path, which might be lower, came to nothing in DFT.", "A path with a saddle 0.33 eV lower was passed over, for its poorer product or its other stages.", "Its reaction energy is that of a lower form of the product, to which no way was calculated."]}}, {"equation": "Ru(C₆H₆)(chd) → Ru(C₆H₆)* + chd, with further changes of bonds", "doubts": ["Its rate, and any one energy for its whole equation, let the by-product leave as the product takes its settled form, which has more bonds to the face. No barrier to that was searched for, so the rate is an upper limit."], "r²SCAN+rVV10": {"reaction_energy_with_the_by_product_in_the_gas_eV": 1.05}, "notes_on_the_results": {"doubts": ["Bonds other than its own changed too, and the energies include that."]}}]}}, "co_reactant_on_the_clean_surface": {"oxidised W": {"cell": "1.46 nm², 105 atoms before the gas, 1×1 k-points and 540 eV", "doubts": ["Some of these results are doubtful; see the notes after them."], "whole_molecule": {"shortest_distances_Å": {"its H to the face's H": 2.03}, "bader_charge_of_the_bound_molecule_e": 0.01, "binding_energy_eV": {"r²SCAN+rVV10": -0.1, "rev-vdW-DF2": -0.09, "optB88-vdW": -0.11, "HSE06-D3(BJ)": -0.12, "ωB97M-V": -0.1, "spread": "0.03 eV (30%)"}, "vibrations": "calculated", "desorption": {"log10_rate_constant_per_second": {"r²SCAN+rVV10": ["at once", "at once", "at once"], "rev-vdW-DF2": ["at once", "at once", "at once"], "optB88-vdW": ["at once", "at once", "at once"], "HSE06-D3(BJ)": [12.9, 13.0, 13.0], "ωB97M-V": ["at once", "at once", "at once"]}}}, "fastest_reaction_by_r²SCAN+rVV10_at_250_C": {"equation": "OH* + H₂ → H* + H₂O", "doubts": ["Some of these results are doubtful; see the notes after them."], "sort": "condensation of its H–H with the face's O–H group", "lengths_at_its_top_Å": {"H–H, parting": 0.91, "H–O, forming": 1.34, "W–H, forming": 1.92}, "barrier_eV": {"rev-vdW-DF2": 1.65, "optB88-vdW": 1.72, "HSE06-D3(BJ)": 1.66, "ωB97M-V": 1.85}, "top_eV": {"rev-vdW-DF2": 1.56, "optB88-vdW": 1.61, "HSE06-D3(BJ)": 1.53, "ωB97M-V": 1.75}, "reaction_energy_with_the_by_product_in_the_gas_eV": {"r²SCAN+rVV10": 1.24, "rev-vdW-DF2": 1.17, "optB88-vdW": 1.23, "HSE06-D3(BJ)": 0.98, "ωB97M-V": 1.02, "spread": "0.26 eV (21%)"}, "vibrations": "calculated and estimated", "notes_on_the_results": {"doubts": ["A constrained structure stands in for its transition state, so its rate is rough."]}}, "other_reactions": [{"equation": "H₂ → H* + H*", "r²SCAN+rVV10": {"top_eV": 1.65, "reaction_energy_eV": 0.95}, "notes_on_the_results": {"doubts": ["At 250 °C its product mostly falls back."]}}], "notes_on_the_results": {"doubts": ["D3's coefficients for W switch near these structures, by a step of about 0.12 eV for each such atom, so HSE06-D3(BJ)'s values are less sure."]}}}, "comparison": {"about": "These are calculated steps on ideal slabs, and no forecast of whether or where a film grows, even where the methods agree. A rule that we built on such steps called 22 of 50 published cases of selective deposition rightly (44%), where always saying “no selectivity” gets 25. What follows comes from the same states as the rates above. The precursor's uptake is how often an empty site gains it for at least a second. Where the bound molecule stays that long, every collision is assumed to count, less any that a calculated saddle before that state turns back. Otherwise it's the collisions times the chance of its likeliest reaction that leaves its central atom there. It has a range where a product can fall back or carry that atom off, or where the whole molecule, if it ignored its neighbours, would fill most sites but leaves within a second, as the further step that uses that state up takes a second or no time. Where r²SCAN+rVV10 has a by-product leave within that second, its calculated exit is the further step, and gives no range.", "log10_of_the_precursor's_uptake_on_oxidised W_over_that_on_SiO₂": {"r²SCAN+rVV10": ["-6.4 to 4.2", "-8.9 to 7.1", "-10.5 to 8.7"], "rev-vdW-DF2": ["-9.9 to 6.0", "-11.7 to 7.9", "-12.3 to 9.0"], "optB88-vdW": ["-5.4 to 1.1", "-8.1 to 4.5", "-9.2 to 6.8"], "HSE06-D3(BJ)": ["-6.2 to 4.7", "-8.7 to 7.5", "-10.4 to 9.3"], "spread": [4.9, 3.6, 3.1]}, "at_250_C": "By r²SCAN+rVV10, on oxidised W the precursor is taken up by reacting (O–H* + Ru(C₆H₆)(chd) → O–Ru(C₆H₆)(chd·H)*), at about 10^-5 s⁻¹, or at about 10^4 s⁻¹ if that product, which can fall back, is used up at once. On oxidised W that reaction may have an easier way than the one that is given, so the rate may be too low. On SiO₂ the precursor is taken up by reacting (O–H* + Ru(C₆H₆)(chd) → O–Ru(C₆H₆)(chd·H)*), at very roughly 10^-3 s⁻¹, or at very roughly 10^4 s⁻¹ if that product, which can fall back, is used up at once. On SiO₂ the top is approximate, so the rate is rough. On SiO₂ that reaction may have an easier way than the one that is given, so the rate may be too low. Its calculated uptake is left undecided between the two by all 4 methods."}}